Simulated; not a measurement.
{"formula": "Ti5Nb3", "space_group": "Pmm2", "property": "magnetic ground state among collinear orders", "method": {"name": "r²SCAN", "program": "dft", "known_error": "On metals with no moment on V to Ni or in an f shell in our tests, it told rightly whether a magnet has a net moment or is an antiferromagnet in 4 of 7, gave moments to 7 of 18 that have no magnetic order, and made weak magnets' moments several times too large. Its competing phases and elements may have used any of our builds. Put on one zero, their energies agreed within 0.13 meV per atom in nine of ten, but about one magnetic run in fifty ended in another state."}, "notes": ["The moments are spins alone, and a site's is that within a sphere whose radius is about 0.4 of its atom's shortest bond.", "A label such as Ti1 counts that element's sites, in the structure's order."], "caution": "Some of these results are doubtful; see the notes after them.", "values": {"magnetic_order": "antiferromagnetic", "kind_of_order_is_decided_in_this_method": true, "net_moment_μB_per_formula_unit": 0.0, "site_moments_μB": {"Ti1": [0.79, -0.79], "Ti2": [0.92, -0.92], "Ti3": [0.88, -0.88], "Nb1": [0.19, -0.19]}, "list_of_orders": [{"order": "the ground state's order (spins opposed in all of the Ti1–Ti2 pairs at 3.09 Å, all of the Ti2–Ti3 pairs at 3.28 Å, all of the Ti1–Ti1 pairs at 3.28 Å and none of the Ti1–Ti2 pairs at 3.49 Å)", "energy_meV_per_magnetic_atom": -55}, {"order": "spins opposed in all of the Ti1–Ti2 pairs at 3.09 Å, all of the Ti2–Ti3 pairs at 3.28 Å, all of the Ti1–Ti1 pairs at 3.28 Å and all of the Ti1–Ti2 pairs at 3.49 Å", "energy_meV_per_magnetic_atom": -55}, {"order": "spins opposed in all of the Ti1–Ti2 pairs at 3.09 Å, half of the Ti2–Ti3 pairs at 3.28 Å, all of the Ti1–Ti1 pairs at 3.28 Å and none of the Ti1–Ti2 pairs at 3.49 Å (0.6 μB on only 3/5 of the Ti)", "energy_meV_per_magnetic_atom": -9.3}, {"order": "parallel spins", "energy_meV_per_magnetic_atom": 0}]}, "structure": {"cell": {"a": 3.283, "b": 6.551, "c": 6.576}, "sites": [["Ti", "1a", 0, 0, 0], ["Ti", "1a", 0, 0, 0.4697], ["Ti", "1b", 0, 0.5, 0.4835], ["Ti", "2h", 0.5, 0.2474, 0.7394], ["Nb", "1b", 0, 0.5, 0.9874], ["Nb", "2h", 0.5, 0.2557, 0.2321]], "relaxed_in": "r²SCAN", "starting_structure": "a calculated one from the Alexandria database"}, "ground_state": {"method": "r²SCAN", "program": "dft", "energy_above_hull_meV_per_atom": 54}, "notes_on_the_results": {"notes": ["By their coarse meshes of k-points, the list's energies can be several meV off.", "Spins are opposed in all of the Ti1–Ti2 pairs at 3.09 Å and in all of the Ti2–Ti3 pairs at 3.28 Å. Only some starts reach its moments, and DFT often gives such a metal moments that the real one lacks, so this one's may not be real.", "This is the lowest state found from 32 collinear starts. The list's distances and energies, per magnetic atom, are from rougher runs with fewer k-points, on one structure close to the final one. With the two compared states relaxed and with the full k-points, this state lies 48 meV per magnetic atom below the state without moments. The list leaves out further states, from −2.3 up. The atoms that count as magnetic here are 3/5 of the Ti."]}}